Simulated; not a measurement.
{"formula": "SrCa3Pd", "space_group": "Pmn2_1", "property": "electric field gradients and quadrupole couplings", "method": {"name": "r²SCAN+rVV10", "program": "our DFT code", "known_error": "In our tests on 74 crystals, 83 quadrupole couplings of various elements lay typically 10% from the measured ones, and within 25% four times in five, though small ones can be far off."}, "notes": ["The gradients are for atoms at rest. Vzz is the tensor's principal value of largest size. A coupling is the size of eQVzz/h, for the isotope's tabulated quadrupole moment Q (Stone, IAEA, INDC(NDS)-0833, 2021). A site's number counts its element's sites in the structure's order.", "The gradient at Pd is what is left of large parts that cancel. In our repeats of gradients over 0.3 × 10²¹ V/m² that passed our other checks, our DFT code's and VASP's sizes differed by over a quarter at 3 of 36 sites of Pd and 12 of 55 of Pt."], "caution": "Some of these results are doubtful; see the notes after them.", "values": {"sites": {"Sr": {"Vzz_1e21_V_per_m2": -3.93, "asymmetry": 0.15, "isotope": "87Sr", "quadrupole_coupling_size_MHz": 29.0, "highest_NQR_line_MHz": 4.83}, "Ca1": {"Vzz_1e21_V_per_m2": -2.26, "asymmetry": 0.11, "Vzz_axis": "towards a neighbouring Pd", "isotope": "43Ca", "quadrupole_coupling_size_MHz": 2.23, "highest_NQR_line_MHz": 0.477}, "Ca2": {"Vzz_1e21_V_per_m2": -3.03, "asymmetry": 0.23, "Vzz_axis": "at 22° to its shortest bond (to Pd)", "isotope": "43Ca", "quadrupole_coupling_size_MHz": 2.99, "highest_NQR_line_MHz": 0.637}, "Pd": {"Vzz_1e21_V_per_m2": 2.13, "asymmetry": 0.03, "isotope": "105Pd", "quadrupole_coupling_size_MHz": 34.0, "highest_NQR_line_MHz": 10.2}}}, "structure": {"cell": {"a": 8.071, "b": 7.035, "c": 6.748}, "sites": [["Sr", "2a", 0, 0.1609, 0], ["Ca", "2a", 0, 0.8292, 0.4958], ["Ca", "4b", 0.2483, 0.3399, 0.4946], ["Pd", "2a", 0, 0.5104, 0.2487]], "relaxed_in": "r²SCAN+rVV10", "starting_structure": "a calculated one from the Alexandria database"}, "ground_state": {"method": "r²SCAN+rVV10", "program": "our DFT code", "energy_above_hull_meV_per_atom": 44, "magnetic_order": "none"}, "notes_on_the_results": {"notes": ["At Sr and Pd, a coarser mesh of k-points may change the gradient by up to a quarter, or by 0.04 × 10²¹ V/m² where it is small."]}, "run_times": {"this_property": ["Our DFT code, r²SCAN+rVV10 single point with electric field gradients, 2 runs (10 atoms): 25 s (490 k-points) and 49 s (960 k-points) on 16 vCPUs (Intel Xeon)."]}}